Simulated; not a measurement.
{"material": "amorphous SiO₂/largely crystalline HfO₂ with an oxide layer of 75% Dy and 25% Gd", "family": "dipole layers between amorphous silica and largely crystalline hafnia", "design": {"dopant": "Gd", "codopant": "Dy", "share": 75}, "added_cations_1e14_per_cm2": {"Dy": 5.44, "Gd": 1.81}, "method": "Learned potentials made this structure. NEP89 quenched the two films, and PET-MAD relaxed them, and then, with every mass set to 25 u, melted the middle of the stack at 5000 K, held it at 3200 K for 4.5 ps, cooled it to 1400 K in 9 ps and then to 100 K, and relaxed it. r²SCAN in VASP at 420 eV (PAW, Γ point, dipole correction) then relaxed it for up to 12 steps, towards 0.12 eV/Å. Atoms tagged 0 stayed where the potentials put them, and those tagged 2 moved as one body. A threshold shift is the vacuum step of a blank, which is the same stack with a layer of HfO₂, less this stack's. The learned potential is poor for open 4f shells, so it melted Y in place of Dy, and only the DFT relaxation tells the two apart. There Dy is trivalent, with its 4f electrons held in the core, so their levels are left out of the gap. The learned potential is poor for open 4f shells, so it melted Y in place of Gd, and only the DFT relaxation tells the two apart. There Gd is trivalent, with its 4f electrons held in the core, so their levels are left out of the gap. Our DFT code has no PAW file of Eu, Gd or Yb with 4f in the core, so VASP calculated these cells. The undoped ones are our DFT code's.", "check_against_measurements": "This method missed its check: for six elements, differences between mean shifts were 0.32 V off, where 0.25 was allowed and predicting no change gives 0.44. That supports a large change's direction, and not its size. The other quantities are unchecked. Measured with Dy alone, in other stacks: about −0.25 V from a 1 nm cap, of which an unknown share reached the interface (Van Elshocht et al., Journal of Vacuum Science and Technology B 27, 209, 2009). Measured with Gd alone, in other stacks: about −0.35 V from a cap of unknown dose, though +0.11 V without the gate's silicon overlayer (Caraveo-Frescas et al., Applied Physics Letters, 2012).", "limits": "There is no silicon channel, gate metal or fixed charge, and the layer was put at the interface by hand. The potentials have no explicit long-range electrostatics. PET-MAD's energies favour large dipoles more than r²SCAN's do, so it probably exaggerates differences between layers. The slab's free faces can set its gap. The melt's height is fixed by an assumed volume for each oxide, which the added thickness mostly repeats.", "note": "This is one small glass. Its step scatters from glass to glass by 0.6 to 1.2 V, depending on the layer, so only the mean of many is a prediction. A state's shares are of its weight inside VASP's PAW spheres, and another division would give other shares.", "caution": "Some of these results are doubtful; see the notes after them.", "zero_of_the_shifts": "The blank only adds HfO₂ to HfO₂, which should shift nothing, yet its vacuum step lies 0.26 ± 0.05 V from that of the stack with no layer, for an unknown cause. So the zero of these shifts is unsure by about that much, and those from the blank were mostly more negative than the measured ones.", "threshold_shift_of_all_cells_V": {"mean": -0.451, "standard_error": 0.075, "cells": 128, "mean_from_the_stack_with_no_layer": -0.186}, "r2SCAN": {"vacuum_step_hafnia_less_silica_eV": -1.165, "slab_gap_eV": 4.09, "highest_filled_state_shares": {"O": 0.91, "Si": 0.0, "Hf": 0.02, "Dy": 0.06, "Gd": 0.0}, "lowest_empty_state_shares": {"O": 0.14, "Si": 0.0, "Hf": 0.86, "Dy": 0.0, "Gd": 0.0}, "threshold_shift_V": -0.394, "largest_force_left_eV_per_angstrom": 0.114, "dopants": {"Dy": {"effective_coordination_number": 4.97, "oxygen_bond_angstrom": 2.243, "share_of_its_oxygens_on_Si": 0.38, "share_of_its_oxygens_on_Hf": 0.62}, "Gd": {"effective_coordination_number": 6.1, "oxygen_bond_angstrom": 2.362, "share_of_its_oxygens_on_Si": 0.79, "share_of_its_oxygens_on_Hf": 0.5}}, "Si_O_Si_bridges": 41, "oxygens_on_one_Si": 14, "O_O_bonds": 0}, "structure_from_the_learned_potentials": {"cell_angstrom": [10.5, 10.5, 29.0], "elements": "O O Si O O O O Si Si O O Si O O O Si O O Si Si Si O O Si O O O Si O O Si Si O O O O O Si Si O O O Si Si O O Si O O Si O O O O O O O O O Si O Si Si O O O O Si Si O O Si O Hf O Hf O Hf Hf O O Hf Hf O O O O Hf O O O O O O O Hf O Hf O Hf O Hf O O Hf O O Hf O O O Hf O Hf O O O O O Hf O O O Hf O O O O Hf Hf O Hf Hf Hf O O O Hf O O O O O Hf O O Dy O Dy Gd O O O O O O Dy O Gd O Dy Dy O Dy", "tags": "01110100010100111001001000001100110001001010111011101010000110101111011111221112112122221122211211111212211122222222111112111212122112122221122211111111111111111111", "positions_angstrom": [[2.293, 9.936, 7.023], [7.236, 0.697, 10.402], [3.808, 7.202, 11.071], [0.039, 6.583, 9.631], [10.026, 10.475, 7.228], [9.446, 6.785, 11.953], [7.614, 9.796, 5.919], [3.198, 8.731, 6.428], [0.568, 2.601, 8.496], [4.74, 1.728, 12.197], [9.346, 1.275, 5.131], [4.151, 0.22, 11.649], [1.461, 1.271, 8.504], [9.196, 4.045, 5.262], [4.087, 4.259, 13.116], [6.256, 6.326, 9.618], [6.96, 0.529, 15.514], [6.15, 9.936, 8.075], [1.002, 10.329, 7.922], [3.35, 5.655, 13.619], [3.392, 6.002, 7.304], [3.493, 7.612, 7.581], [1.747, 5.752, 13.671], [0.441, 7.893, 5.628], [5.853, 1.203, 6.113], [0.282, 7.858, 7.27], [1.754, 5.787, 7.371], [6.083, 5.442, 6.57], [7.752, 6.736, 9.995], [4.751, 0.079, 10.153], [0.398, 6.431, 8.08], [9.341, 2.633, 6.052], [5.626, 4.903, 10.197], [3.514, 3.319, 10.654], [2.081, 8.043, 5.356], [0.166, 2.857, 6.954], [4.703, 9.292, 5.946], [4.033, 4.634, 9.875], [6.062, 10.117, 6.458], [10.09, 9.16, 5.047], [1.379, 1.089, 14.898], [6.029, 2.026, 8.574], [2.547, 2.172, 14.711], [9.2, 10.286, 5.823], [0.989, 9.516, 9.355], [0.939, 3.723, 9.654], [1.599, 9.514, 10.857], [9.614, 5.577, 7.484], [9.838, 2.521, 11.837], [3.657, 2.954, 12.222], [9.629, 2.261, 9.264], [6.267, 6.156, 8.013], [2.694, 8.316, 10.916], [4.55, 5.86, 6.103], [2.508, 0.327, 11.345], [10.116, 6.56, 5.116], [7.469, 5.895, 5.797], [5.995, 3.833, 6.574], [8.076, 2.392, 7.031], [6.097, 0.53, 9.319], [4.01, 6.88, 12.689], [9.087, 5.544, 5.908], [9.99, 3.313, 10.442], [3.85, 4.76, 8.274], [0.457, 9.421, 11.996], [2.434, 3.558, 15.526], [5.215, 7.429, 10.28], [9.19, 6.207, 10.524], [6.465, 2.39, 7.056], [7.361, 3.72, 13.397], [9.015, 4.583, 10.523], [8.376, 0.549, 14.758], [6.438, 4.529, 20.265], [8.167, 0.731, 19.774], [4.704, 0.563, 21.944], [8.196, 1.824, 23.523], [9.628, 5.655, 14.786], [10.034, 8.818, 18.524], [1.398, 5.898, 19.803], [6.442, 2.976, 23.952], [4.456, 9.692, 12.835], [4.634, 5.605, 19.71], [9.942, 4.41, 22.42], [9.116, 2.009, 14.765], [4.703, 5.812, 21.938], [9.948, 0.534, 23.897], [1.192, 0.568, 21.939], [4.698, 7.072, 23.52], [6.373, 1.921, 19.945], [10.015, 3.664, 16.49], [9.951, 8.225, 23.95], [8.199, 8.54, 22.136], [4.7, 8.539, 22.131], [6.576, 9.892, 20.235], [9.654, 9.997, 15.061], [4.696, 1.824, 23.523], [3.03, 1.865, 19.602], [5.089, 0.343, 16.326], [3.219, 6.774, 18.923], [6.593, 3.296, 18.404], [6.141, 6.993, 19.546], [1.193, 1.825, 23.521], [8.116, 4.763, 18.337], [1.192, 3.292, 22.13], [1.195, 7.075, 23.516], [2.966, 9.866, 20.293], [8.304, 2.21, 18.342], [9.833, 3.657, 18.462], [6.452, 0.534, 23.894], [4.695, 3.286, 22.128], [2.945, 5.783, 23.882], [9.948, 9.662, 22.423], [8.191, 5.818, 21.939], [2.944, 4.405, 22.417], [8.193, 3.291, 22.132], [1.187, 5.816, 21.936], [0.996, 4.941, 18.135], [10.412, 2.189, 19.715], [0.896, 7.791, 19.554], [1.128, 9.731, 15.833], [8.348, 10.013, 18.171], [2.946, 8.222, 23.948], [2.935, 4.669, 20.376], [4.693, 0.812, 19.817], [9.922, 4.984, 20.226], [6.446, 5.783, 23.896], [8.591, 7.454, 18.684], [6.446, 8.224, 23.953], [8.425, 3.921, 15.013], [6.451, 9.658, 22.425], [8.204, 0.567, 21.941], [1.35, 0.88, 19.863], [7.956, 5.993, 19.861], [6.444, 4.409, 22.422], [4.78, 9.994, 18.283], [9.943, 2.976, 23.95], [2.946, 0.533, 23.89], [8.197, 7.072, 23.524], [2.944, 2.974, 23.948], [5.245, 1.956, 17.535], [9.928, 10.026, 20.272], [1.198, 8.542, 22.126], [9.942, 5.784, 23.892], [2.949, 9.658, 22.423], [8.275, 0.383, 13.12], [4.075, 1.711, 15.065], [0.067, 7.3, 13.549], [3.148, 5.838, 10.507], [7.464, 2.066, 12.031], [4.711, 3.923, 15.958], [3.968, 6.005, 15.083], [1.756, 8.554, 14.391], [6.856, 3.793, 16.237], [4.933, 4.584, 18.026], [2.347, 2.434, 13.059], [1.088, 10.33, 18.088], [4.033, 8.402, 14.554], [0.582, 8.094, 16.881], [0.089, 0.844, 13.01], [5.586, 8.809, 16.131], [0.935, 5.157, 15.953], [6.63, 8.645, 18.217], [3.157, 9.8, 16.22], [2.816, 8.789, 18.394]]}, "structure_after_r2SCAN": {"cell_angstrom": [10.5, 10.5, 29.0], "elements": "O O Si O O O O Si Si O O Si O O O Si O O Si Si Si O O Si O O O Si O O Si Si O O O O O Si Si O O O Si Si O O Si O O Si O O O O O O O O O Si O Si Si O O O O Si Si O O Si O Hf O Hf O Hf Hf O O Hf Hf O O O O Hf O O O O O O O Hf O Hf O Hf O Hf O O Hf O O Hf O O O Hf O Hf O O O O O Hf O O O Hf O O O O Hf Hf O Hf Hf Hf O O O Hf O O O O O Hf O O Dy O Dy Gd O O O O O O Dy O Gd O Dy Dy O Dy", "tags": "01110100010100111001001000001100110001001010111011101010000110101111011111221112112122221122211211111212211122222222111112111212122112122221122211111111111111111111", "positions_angstrom": [[2.293, 9.936, 7.023], [7.306, 0.673, 10.384], [4.007, 7.284, 11.026], [0.126, 6.594, 9.64], [10.026, 10.475, 7.228], [9.58, 6.965, 11.995], [7.614, 9.796, 5.919], [3.198, 8.731, 6.428], [0.568, 2.601, 8.496], [4.949, 1.793, 12.144], [9.346, 1.275, 5.131], [4.3, 0.295, 11.663], [1.461, 1.271, 8.504], [9.196, 4.045, 5.262], [4.413, 4.359, 13.041], [6.379, 6.325, 9.606], [7.488, 0.618, 15.621], [6.15, 9.936, 8.075], [1.002, 10.329, 7.922], [3.711, 5.759, 13.573], [3.392, 6.002, 7.304], [3.493, 7.612, 7.581], [2.108, 5.843, 13.638], [0.441, 7.893, 5.628], [5.853, 1.203, 6.113], [0.282, 7.858, 7.27], [1.754, 5.787, 7.371], [6.083, 5.442, 6.57], [7.89, 6.659, 9.982], [4.794, 0.111, 10.141], [0.398, 6.431, 8.08], [9.341, 2.633, 6.052], [5.709, 4.922, 10.179], [3.602, 3.376, 10.673], [2.081, 8.043, 5.356], [0.166, 2.857, 6.954], [4.703, 9.292, 5.946], [4.111, 4.676, 9.867], [6.062, 10.117, 6.458], [10.09, 9.16, 5.047], [1.858, 1.171, 15.038], [6.029, 2.026, 8.574], [2.986, 2.281, 14.801], [9.2, 10.286, 5.823], [1.069, 9.541, 9.378], [1.06, 3.732, 9.601], [1.757, 9.544, 10.85], [9.614, 5.577, 7.484], [10.165, 2.492, 11.85], [3.909, 3.041, 12.219], [9.643, 2.373, 9.325], [6.267, 6.156, 8.013], [2.917, 8.416, 10.848], [4.55, 5.86, 6.103], [2.62, 0.386, 11.429], [10.116, 6.56, 5.116], [7.469, 5.895, 5.797], [5.995, 3.833, 6.574], [8.076, 2.392, 7.031], [6.145, 0.537, 9.315], [4.299, 6.995, 12.626], [9.087, 5.544, 5.908], [10.185, 3.37, 10.506], [3.85, 4.76, 8.274], [0.683, 9.385, 12.039], [2.893, 3.695, 15.561], [5.398, 7.489, 10.221], [9.33, 6.266, 10.617], [6.465, 2.39, 7.056], [7.73, 3.608, 13.445], [9.255, 4.641, 10.748], [8.867, 0.592, 14.796], [7.033, 4.691, 20.228], [8.765, 0.878, 19.731], [5.325, 0.765, 21.887], [8.817, 2.027, 23.466], [10.035, 5.712, 14.702], [10.632, 8.937, 18.548], [2.001, 6.025, 19.743], [7.063, 3.178, 23.895], [4.695, 9.797, 12.839], [5.241, 5.762, 19.662], [10.564, 4.613, 22.364], [9.643, 2.04, 14.749], [5.325, 6.015, 21.882], [10.57, 0.737, 23.84], [1.814, 0.77, 21.883], [5.319, 7.275, 23.463], [6.967, 2.069, 19.908], [10.512, 3.785, 16.439], [10.573, 8.428, 23.893], [8.821, 8.743, 22.08], [5.322, 8.742, 22.075], [7.183, 10.056, 20.183], [10.159, 10.047, 15.049], [5.318, 2.027, 23.466], [3.622, 1.994, 19.515], [5.58, 0.44, 16.326], [3.811, 6.893, 18.868], [7.174, 3.428, 18.369], [6.74, 7.128, 19.446], [1.815, 2.028, 23.465], [8.698, 4.9, 18.299], [1.814, 3.494, 22.074], [1.817, 7.278, 23.46], [3.582, 10.037, 20.252], [8.89, 2.358, 18.338], [10.407, 3.8, 18.415], [7.074, 0.737, 23.838], [5.317, 3.489, 22.071], [3.567, 5.985, 23.826], [10.57, 9.865, 22.367], [8.813, 6.021, 21.883], [3.566, 4.608, 22.361], [8.815, 3.494, 22.076], [1.809, 6.018, 21.88], [1.523, 5.109, 18.069], [11.049, 2.334, 19.626], [1.526, 7.92, 19.533], [1.622, 9.775, 15.845], [8.976, 10.151, 18.155], [3.568, 8.425, 23.892], [3.546, 4.833, 20.33], [5.29, 0.976, 19.762], [10.523, 5.118, 20.186], [7.068, 5.985, 23.839], [9.183, 7.61, 18.714], [7.068, 8.427, 23.897], [8.918, 3.947, 14.956], [7.073, 9.86, 22.369], [8.825, 0.77, 21.885], [1.952, 1.013, 19.81], [8.548, 6.123, 19.814], [7.066, 4.612, 22.366], [5.372, 10.125, 18.251], [10.565, 3.179, 23.893], [3.568, 0.736, 23.834], [8.819, 7.275, 23.467], [3.566, 3.177, 23.891], [5.803, 2.073, 17.522], [10.548, 10.191, 20.245], [1.82, 8.745, 22.069], [10.564, 5.986, 23.836], [3.571, 9.861, 22.366], [8.658, 0.38, 13.179], [4.532, 1.824, 15.092], [0.409, 7.419, 13.496], [3.292, 5.925, 10.508], [7.8, 1.948, 12.049], [5.25, 4.032, 15.931], [4.392, 6.108, 15.011], [2.192, 8.624, 14.379], [7.421, 3.884, 16.243], [5.53, 4.715, 18.002], [2.666, 2.521, 13.156], [1.673, 10.414, 18.06], [4.478, 8.476, 14.552], [1.055, 8.158, 16.877], [0.601, 0.907, 13.065], [6.076, 8.926, 16.078], [1.378, 5.313, 15.898], [7.236, 8.8, 18.16], [3.662, 9.859, 16.206], [3.424, 8.915, 18.382]]}, "notes_on_the_results": {"known_limit": "Where our DFT code holds a lanthanide's 4f shell in the core, it uses pslibrary's PAW files with an added f projector. That projector was set by agreement with VASP, so a repeat in VASP isn't wholly independent. "}, "run_times": ["melt and quench of 2 cells with the learned potential PET-MAD, 64 runs (164 atoms): 3,601 to 6,739 s each on 4 vCPUs (AMD EPYC).", "r²SCAN relaxation in VASP, 128 runs (164 atoms): 1,107 to 6,938 s each on 16 vCPUs (AMD EPYC, Intel Xeon).", "HSE06 single point in VASP, 4 runs (164 atoms): 1,391 to 2,169 s each on 16 vCPUs (AMD EPYC, Intel Xeon)."]}